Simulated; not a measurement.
{"formula": "C12H20Cl8N2Ni3O2", "space_group": "P-1", "property": "electric field gradients and quadrupole couplings", "method": {"name": "r²SCAN+rVV10", "program": "our DFT code", "known_error": "In our tests on 74 crystals, none a known magnet or with a U, 83 quadrupole couplings lay typically 10% from the measured ones, but small ones can be far off, and in four salts with nearly degenerate d orbitals Fe's Mössbauer splittings were mostly 1.6 to 3 times too large."}, "notes": ["The gradients are for atoms at rest. Vzz is the tensor's principal value of largest size. A coupling is the size of eQVzz/h, for the isotope's tabulated quadrupole moment Q (Stone, IAEA, INDC(NDS)-0833, 2021). A site's number counts its element's sites in the structure's order.", "The gradients are those of the magnetic state, whose order, uneven filling of the orbitals or slight distortion can give a site a gradient or an asymmetry that the structure's symmetry forbids. Where it makes a site's atoms differ, the largest is given. An NQR line leaves out the hyperfine field of that order, which would split it.", "Our tests had no ²H, and no ¹⁴N in a molecule. Where water or a CH₃, NH₃ or NH₄ group turns, a measured coupling is an average, and can be far smaller.", "The remaining notes are on the crystal's structure and ground state.", "Without a U, the gap in r²SCAN+rVV10 of a compound with moments on an open d shell can be several times too narrow.", "r²SCAN+rVV10 can choose the wrong magnetic order, or give one to a crystal that really has none."], "caution": "Some of these results are doubtful; see the notes after them.", "structure": {"cell": {"a": 7.533, "b": 8.318, "c": 9.391, "alpha": 85.69, "beta": 83.35, "gamma": 69.54}, "sites": [["N", "2i", 0.0603, 0.2892, 0.3056], ["H", "2i", 0.0513, 0.288, 0.1972], ["H", "2i", 0.0882, 0.2765, 0.7064], ["H", "2i", 0.2207, 0.6639, 0.3888], ["H", "2i", 0.2293, 0.6565, 0.6603], ["H", "2i", 0.2663, 0.3522, 0.9691], ["H", "2i", 0.3503, 0.2294, 0.2713], ["H", "2i", 0.353, 0.1543, 0.9559], ["H", "2i", 0.4635, 0.121, 0.6389], ["H", "2i", 0.4436, 0.3341, 0.5945], ["H", "2i", 0.4473, 0.8249, 0.5348], ["Ni", "1a", 0, 0, 0], ["Ni", "2i", 0.3804, 0.7162, 1.0028], ["C", "2i", 0.0819, 0.2805, 0.5913], ["C", "2i", 0.0929, 0.686, 0.4614], ["C", "2i", 0.1011, 0.6816, 0.6077], ["C", "2i", 0.2314, 0.2541, 0.3529], ["C", "2i", 0.2484, 0.2506, 0.4984], ["C", "2i", 0.438, 0.2176, 0.5511], ["O", "2i", 0.3611, 0.2499, 0.0057], ["Cl", "2i", 0.0712, 0.6878, 0.0058], ["Cl", "2i", 0.2263, 0.9282, 0.1737], ["Cl", "2i", 0.2743, 0.9505, 0.8292], ["Cl", "2i", 0.485, 0.4907, 0.1775]], "relaxed_in": "r²SCAN+rVV10", "starting_structure": "a measured one from the Crystallography Open Database"}, "values": {"sites": {"N": {"Vzz_1e21_V_per_m2": 1.67, "asymmetry": 0.18, "isotope": "14N", "quadrupole_coupling_size_MHz": 0.826, "highest_NQR_line_MHz": 0.656}, "H1": {"Vzz_1e21_V_per_m2": 2.84, "asymmetry": 0.14, "isotope": "2H", "quadrupole_coupling_size_MHz": 0.196, "highest_NQR_line_MHz": 0.154}, "H2": {"Vzz_1e21_V_per_m2": 2.75, "asymmetry": 0.04, "isotope": "2H", "quadrupole_coupling_size_MHz": 0.19, "highest_NQR_line_MHz": 0.145}, "H3": {"Vzz_1e21_V_per_m2": 2.8, "asymmetry": 0.06, "isotope": "2H", "quadrupole_coupling_size_MHz": 0.194, "highest_NQR_line_MHz": 0.148}, "H4": {"Vzz_1e21_V_per_m2": 2.7, "asymmetry": 0.09, "isotope": "2H", "quadrupole_coupling_size_MHz": 0.187, "highest_NQR_line_MHz": 0.144}, "H5": {"Vzz_1e21_V_per_m2": 4.05, "asymmetry": 0.11, "isotope": "2H", "quadrupole_coupling_size_MHz": 0.28, "highest_NQR_line_MHz": 0.218}, "H6": {"Vzz_1e21_V_per_m2": 2.74, "asymmetry": 0.09, "isotope": "2H", "quadrupole_coupling_size_MHz": 0.189, "highest_NQR_line_MHz": 0.146}, "H7": {"Vzz_1e21_V_per_m2": 3.77, "asymmetry": 0.13, "isotope": "2H", "quadrupole_coupling_size_MHz": 0.26, "highest_NQR_line_MHz": 0.203}, "H8": {"Vzz_1e21_V_per_m2": 2.75, "asymmetry": 0.03, "isotope": "2H", "quadrupole_coupling_size_MHz": 0.19, "highest_NQR_line_MHz": 0.144}, "H9": {"Vzz_1e21_V_per_m2": 2.74, "asymmetry": 0.04, "isotope": "2H", "quadrupole_coupling_size_MHz": 0.189, "highest_NQR_line_MHz": 0.144}, "H10": {"Vzz_1e21_V_per_m2": 2.76, "asymmetry": 0.04, "isotope": "2H", "quadrupole_coupling_size_MHz": 0.191, "highest_NQR_line_MHz": 0.145}, "Ni1": {"Vzz_1e21_V_per_m2": 2.86, "asymmetry": 0.49, "isotope": "61Ni", "quadrupole_coupling_size_MHz": 11.2, "highest_NQR_line_MHz": 5.82}, "Ni2": {"Vzz_1e21_V_per_m2": -0.94, "asymmetry": 0.22, "isotope": "61Ni", "quadrupole_coupling_size_MHz": 3.7, "highest_NQR_line_MHz": 1.86}, "C1": {"Vzz_1e21_V_per_m2": 4.22, "asymmetry": 0.07}, "C2": {"Vzz_1e21_V_per_m2": 3.29, "asymmetry": 0.21}, "C3": {"Vzz_1e21_V_per_m2": -3.31, "asymmetry": 0.68}, "C4": {"Vzz_1e21_V_per_m2": -3.43, "asymmetry": 0.7}, "C5": {"Vzz_1e21_V_per_m2": 3.21, "asymmetry": 0.08}, "C6": {"Vzz_1e21_V_per_m2": 1.11, "asymmetry": 0.36}, "O": {"Vzz_1e21_V_per_m2": -14.8, "asymmetry": 0.69, "isotope": "17O", "quadrupole_coupling_size_MHz": 9.13, "highest_NQR_line_MHz": 2.54}, "Cl1": {"Vzz_1e21_V_per_m2": -7.42, "asymmetry": 0.36, "Vzz_axis": "at 33° to the line to its nearest atom, an H", "isotope": "35Cl", "quadrupole_coupling_size_MHz": 14.6, "highest_NQR_line_MHz": 7.48}, "Cl2": {"Vzz_1e21_V_per_m2": -10.1, "asymmetry": 0.12, "Vzz_axis": "at 89° to its shortest bond (to Ni)", "isotope": "35Cl", "quadrupole_coupling_size_MHz": 19.9, "highest_NQR_line_MHz": 9.99}, "Cl3": {"Vzz_1e21_V_per_m2": -7.23, "asymmetry": 0.38, "Vzz_axis": "towards a neighbouring H", "isotope": "35Cl", "quadrupole_coupling_size_MHz": 14.3, "highest_NQR_line_MHz": 7.31}, "Cl4": {"Vzz_1e21_V_per_m2": -9.09, "asymmetry": 0.12, "Vzz_axis": "at 88° to its shortest bond (to Ni)", "isotope": "35Cl", "quadrupole_coupling_size_MHz": 18.0, "highest_NQR_line_MHz": 9.0}}}, "ground_state": {"method": "r²SCAN+rVV10", "program": "our DFT code", "energy_above_hull_meV_per_atom": 107, "magnetic_order": "antiferromagnetic"}, "notes_on_the_results": {"notes": ["By Löwdin's projections, Cl1's p orbital along the axis of Vzz holds 1.93 electrons, and the two across it 1.83 each on average; Cl2's p orbital along the axis of Vzz holds 1.97 electrons, and the two across it 1.82 each on average; Cl4's p orbital along the axis of Vzz holds 1.96 electrons, and the two across it 1.83 each on average. These counts move charge from anions to cations, so they compare only between sites with like neighbours, and to about 0.03 electron. In our tests an imbalance of under 0.2 electron followed the gradient poorly.", "The gradient at Ni1 and Ni2 is less sure than the known error says. In our repeats of gradients over 0.3 × 10²¹ V/m² that passed our other checks, our DFT code's and VASP's sizes differed by over a quarter at 17 of 48 sites of Ni and 12 of 44 of Ir, against 4% of all others."]}, "run_times": {"this_property": ["Our DFT code, r²SCAN+rVV10 single point with electric field gradients (94 atoms, 40 k-points, spin-polarised): 4.1 min on 16 vCPUs (AMD EPYC).", "Our DFT code, r²SCAN+rVV10 single point (94 atoms, 40 k-points, spin-polarised): 5.5 min on 16 vCPUs (AMD EPYC).", "Together these used 2.5 vCPU-hours."]}}